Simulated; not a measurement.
{"formula": "Sr3Zn8Al3", "space_group": "Immm", "property": "Bader charges", "method": {"name": "r²SCAN, with Bader's analysis of the density", "program": "our DFT code", "known_error": "In our tests on over 100 crystals, our DFT code's and VASP's mean charges of an element differed by 0.01 e in the median, and by about 0.3 e at most, in perchlorates, where our DFT code's match a calculation with all the electrons."}, "notes": ["Sites are numbered by element in the order of the structure's list, and are given only where an element's atoms differ by 0.05 e or more.", "A Bader charge is not an oxidation state: in a salt it's usually smaller, and in an alloy it also counts how the atoms share the space.", "Our own script averages the atoms' charges, and gives any maximum of the density on a bond between two like atoms of a non-metal or metalloid to those atoms.", "Electrons between the atoms, as in an electride, count as an atom's unless the density has a maximum there."], "structure": {"cell": {"a": 4.381, "b": 9.757, "c": 13.24}, "sites": [["Sr", "2a", 0, 0, 0], ["Sr", "4i", 0, 0, 0.298], ["Zn", "8l", 0, 0.2813, 0.1304], ["Zn", "8l", 0, 0.3541, 0.3353], ["Al", "2d", 0.5, 0, 0.5], ["Al", "4h", 0, 0.2028, 0.5]], "relaxed_in": "r²SCAN", "starting_structure": "a calculated one from the Alexandria database"}, "values": {"mean_charges_e": {"Sr": 1.31, "Zn": -0.58, "Al": 0.22}, "charges_of_unlike_sites_e": {"Sr1": 1.36, "Sr2": 1.29, "Al1": 0.05, "Al2": 0.31}, "mean_basin_volumes_Å3": {"Sr": 18.7, "Zn": 21.5, "Al": 18.4}}, "ground_state": {"method": "r²SCAN", "program": "our DFT code", "energy_above_hull_meV_per_atom": 58, "magnetic_order": "none"}, "run_times": {"this_property": ["Our DFT code, r²SCAN single point with Bader charges (14 atoms, 324 k-points): 14 s on 16 vCPUs (AMD EPYC)."]}}